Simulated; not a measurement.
{"formula": "GaTiV2O6", "space_group": "R3", "property": "altermagnetism and spin splitting", "method": {"name": "r²SCAN+U (U = 1.4 eV on Ti and 1 eV on V)", "program": "dft", "known_error": "Its classing of a given order agreed with a second analysis for all 137 antiferromagnets in our tests, so it is as sure as the calculated order and structure."}, "notes": ["The remaining notes are on the crystal's structure and ground state.", "In our tests on oxides, the gap in r²SCAN with a U missed measured ones by 0.5 eV on average, and was about as often too wide as too narrow.", "r²SCAN+U can choose the wrong magnetic order, or give one to a crystal that really has none."], "values": {"is_altermagnet": false, "largest_spin_moment_within_a_sphere_μB": 2.0}, "structure": {"cell": {"a": 5.056, "c": 13.846}, "sites": [["Ga", "3a", 0, 0, 0], ["Ti", "3a", 0, 0, 0.4986], ["V", "3a", 0, 0, 0.2951], ["V", "3a", 0, 0, 0.7943], ["O", "9b", 0.0275, 0.6794, 0.5624], ["O", "9b", 0.0431, 0.3583, 0.0597]], "relaxed_in": "r²SCAN+U (U = 1.4 eV on Ti and 1 eV on V)", "starting_structure": "a calculated one from the Alexandria database"}, "ground_state": {"method": "r²SCAN+U", "program": "dft", "energy_above_hull_meV_per_atom": 62, "magnetic_order": "antiferromagnetic"}, "notes_on_the_results": {"notes": ["In the calculated order, spins are opposed in half of the V1–V2 pairs at 3.72 Å and in none of the V1–V1 pairs at 5.06 Å. An element's sites are numbered as they come in the structure. The real crystal's pattern can be another.", "It isn't an altermagnet, since a translation takes one spin's atoms to the other's, which makes the two spins' bands the same at every k-point. None of the orders that were searched is one."]}}